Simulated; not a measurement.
{"formula": "Hf2RuRh", "space_group": "Fm-3m", "property": "Mössbauer parameters", "of": {"nucleus": "99Ru"}, "method": {"name": "r²SCAN", "program": "dft", "known_error": "In our tests its isomer shifts missed 11 measured ones by 0.06 mm/s on average, of a range of 1.9."}, "notes": ["The parameters are for atoms at rest. Velocities are for the γ ray of 89.4 keV.", "The isomer shift is against Ru metal, from the density at the nucleus by a straight line that is fitted to the measured shifts of 11 sites. Four of those are complex ions, which we calculated in salts of our own choice.", "The values leave out spin–orbit coupling."], "structure": {"cell": {"a": 6.481}, "sites": [["Hf", "8c", 0.25, 0.25, 0.25], ["Ru", "4a", 0, 0, 0], ["Rh", "4b", 0.5, 0.5, 0.5]], "relaxed_in": "r²SCAN", "starting_structure": "a calculated one from the Materials Project"}, "values": {"sites": {"Ru": {"isomer_shift_mm_per_s": 0.01, "quadrupole_coupling_mm_per_s": 0}}}, "ground_state": {"method": "r²SCAN", "program": "dft", "energy_above_hull_meV_per_atom": 54, "magnetic_order": "none"}, "notes_on_the_results": {"notes": ["By Löwdin's projections, Ru's d orbitals hold 7.45 electrons. These counts move charge from anions to cations, so they compare only between sites with like neighbours, and to about 0.03 electron."]}, "run_times": {"this_property": ["r²SCAN single point with electric field gradients, 2 runs (4 atoms): 27 s (18×18×18 k-mesh) and 79 s (25×25×25 k-mesh) on 4 vCPUs (Intel Xeon).", "r²SCAN single point (4 atoms, 15×15×15 k-mesh): 22 s on 4 vCPUs (Intel Xeon).", "Together these used 8.5 vCPU-minutes."]}}